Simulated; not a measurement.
{"formula": "La2BiO5", "space_group": "C2", "property": "orbital make-up of the electronic states", "method": {"name": "r²SCAN, with Löwdin's projections of the states", "program": "our DFT code", "known_error": "In our tests on 61 crystals, our DFT code and VASP agreed within 0.05 eV on a centre and 1 point on a share nine times in ten, but another choice of orbitals often changes a share by 10 to 60% of itself, and typically moves a centre by 0.1 eV, or by 0.3 for an early metal's d and 0.7 for a metal's p."}, "notes": ["Our DFT code projects the states on free atoms' orbitals, made orthogonal by Löwdin's method, and our own script averages over energy, so counts and shares are approximate.", "A shell's centre is the mean energy of the middle 80% of its filled states, over all its element's atoms, and its marks are the means around their 10% and 90% points. Its count includes its share of the bonds, so a formally empty shell has one too.", "What a shell has below the lowest energy that is counted, as in the 2s bands of N, O and F, is left out, so its count can be short.", "Energies are from the valence-band top, and states are counted down to −12 eV, or −17 for Bi 6s. A shell may have gaps between its marks, so its centre is a mean and needn't be a level. Weight in a distant band can pull a mark far out, and the centre too.", "The shares of the highest filled and the lowest empty state are means over any states that are degenerate with them. Those within 0.3 eV can differ, since a flatter band nearby can outweigh that state.", "The rest of the states lies in shells that aren't named, such as most elements' outer s, or in no orbital, as between the atoms. Most metals' empty p shells aren't projected on, so their neighbours' counts and shares take in part of that weight.", "The d shell of La is wide enough to take in part of the neighbours' states, so its weight in the filled states can be too high.", "The f shell of La is empty in the free atom, so its count is mixed in from other states, and its weight in the filled states depends much on the projection.", "r²SCAN puts the empty f levels of La too low, so their share of the lowest empty states can be too high.", "These states are calculated without spin–orbit coupling, which would split Bi 6p.", "The remaining notes are on the crystal's structure and ground state.", "The gap in r²SCAN is typically 20 to 30% too narrow, by our tests."], "structure": {"cell": {"a": 5.684, "b": 17.007, "c": 5.613, "beta": 93.78}, "sites": [["La", "2a", 0, 0, 0], ["La", "2a", 0, 0.3247, 0], ["La", "2a", 0, 0.6618, 0], ["La", "2b", 0, 0.1633, 0.5], ["Bi", "2b", 0, 0.5115, 0.5], ["Bi", "2b", 0, 0.8074, 0.5], ["O", "4c", 0.1604, 0.4259, 0.7336], ["O", "4c", 0.2351, 0.7451, 0.2615], ["O", "4c", 0.2383, 0.585, 0.7373], ["O", "4c", 0.248, 0.5518, 0.2616], ["O", "4c", 0.2495, 0.2531, 0.2448]], "relaxed_in": "r²SCAN", "starting_structure": "a calculated one from the Materials Project"}, "values": {"filled_shells": {"La 5d": {"electrons_per_atom": 1.1, "centre_eV": -2.2, "lower_mark_eV": -3.8, "upper_mark_eV": -0.9}, "La 4f": {"electrons_per_atom": 0.2, "centre_eV": -1.22, "lower_mark_eV": -3.1, "upper_mark_eV": -0.4}, "Bi 6s": {"electrons_per_atom": 1.4, "centre_eV": -8.45, "lower_mark_eV": -9.9, "upper_mark_eV": -4.1}, "Bi 6p": {"electrons_per_atom": 1.3, "centre_eV": -3.32, "lower_mark_eV": -4.0, "upper_mark_eV": -1.4}, "O 2p": {"electrons_per_atom": 4.8, "centre_eV": -1.63, "lower_mark_eV": -3.6, "upper_mark_eV": -0.5}}, "shares_within_0.3_eV_of_the_valence_band_top_percent": {"O 2p": 83, "Bi 6s": 5, "Bi 6p": 4, "La 5d": 2, "La 4f": 2, "the rest": 3}, "shares_within_0.3_eV_of_the_conduction_band_bottom_percent": {"O 2p": 42, "Bi 6s": 24, "La 5d": 19, "La 4f": 3, "Bi 6p": 1, "the rest": 11}, "shares_of_the_highest_filled_state_percent": {"O 2p": 73, "Bi 6p": 11, "Bi 6s": 10, "La 5d": 1, "La 4f": 1, "the rest": 2}, "shares_of_the_lowest_empty_state_percent": {"O 2p": 39, "Bi 6s": 23, "La 5d": 21, "La 4f": 2, "Bi 6p": 1, "the rest": 14}}, "ground_state": {"method": "r²SCAN", "program": "our DFT code", "energy_above_hull_meV_per_atom": 109, "magnetic_order": "none"}, "notes_on_the_results": {"notes": ["The remaining notes are on the crystal's structure and ground state.", "The crystal's relaxation began in space group P1 with 16 atoms in the primitive cell, and ended within 0.03 Å of the higher symmetry of space group C2."]}, "run_times": {"this_property": ["Our DFT code, r²SCAN single point with density of states (16 atoms, 75 k-points, 770-point k-mesh for the density of states): 2.6 min on 16 vCPUs (AMD EPYC)."]}}